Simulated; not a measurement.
{"formula": "La3CoGe2", "space_group": "Pnma", "property": "band gap", "method": {"name": "HSE06, without phonons or spin–orbit coupling", "program": "dft", "known_error": "In our tests HSE06 closed several narrow gaps, of up to 0.3 eV, and an optical one of 0.75 eV. A zero can also be false where the real crystal has a lower symmetry."}, "notes": ["The remaining notes are on the crystal's structure and ground state.", "r²SCAN puts the magnetic metals Cr, Fe and Co too low in energy beside many of their compounds, so one that has been made can seem unstable, most of all where that element is among its competing phases.", "r²SCAN can give a metal moments that are too large, or that the real one lacks, and can choose the wrong order."], "caution": "The crystal's structure or ground state is in some doubt; see the notes after the results.", "values": {"band_gap_eV": 0.0}, "structure": {"cell": {"a": 12.225, "b": 4.359, "c": 11.809}, "sites": [["La", "4c", 0.0569, 0.25, 0.1304], ["La", "4c", 0.2224, 0.25, 0.7995], ["La", "4c", 0.3809, 0.25, 0.057], ["Co", "4c", 0.133, 0.25, 0.37], ["Ge", "4c", 0.3027, 0.25, 0.4927], ["Ge", "4c", 0.4751, 0.25, 0.8162]], "relaxed_in": "r²SCAN", "starting_structure": "a calculated one from the Alexandria database"}, "ground_state": {"method": "r²SCAN", "program": "dft", "energy_above_hull_meV_per_atom": 62, "band_gap_eV": 0.0, "magnetic_order": "ferrimagnetic", "kind_of_order_is_decided_in_this_method": false}, "notes_on_the_results": {"notes": ["Neither spin has a gap at the Fermi level in HSE06.", "The remaining notes are on the crystal's structure and ground state.", "The magnetic order is undecided, since the lowest states are too close to rank with confidence."]}, "run_times": {"this_property": ["HSE06 single point with band energies (24 atoms, 24 k-points, bands at 7 k-points, spin-polarised): 1.8 min on 32 vCPUs (AMD EPYC).", "HSE06 single point (24 atoms, 24 k-points, spin-polarised): 1.7 min on 32 vCPUs (Intel Xeon).", "Together these used 1.8 vCPU-hours."]}}